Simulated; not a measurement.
{"formula": "Ba3SrIrO6", "space_group": "R-3c", "property": "surface energy and band edges", "of": {"face": "(1 1 -2 0)", "termination": "2 Ba, with 2 O at 0.20 Å beneath it as cut"}, "method": {"name": "r²SCAN on a slab, with HSE06 for the band edges that are marked so", "program": "dft", "known_error": "Magnets with a gap are untested, and on ten faces of other crystals ionisation energies were on average 0.8 eV too low in r²SCAN and 0.4 eV off in HSE06, and up to 1.7 and 1.1 too low."}, "notes": ["The slab was started in the crystal's magnetic order, and no other was tried at the face.", "The moments are sizes, for each element's outermost atoms, however deep those lie. Each is within a sphere whose radius is about 0.4 of its atom's shortest bond, so a change in that bond at the face changes the value by that alone.", "The cut breaks 22.3 Ba–O (2.73 to 2.91 Å) bonds per nm², for the two new faces together.", "The slab's atoms weren't shaken in DFT, so any distortion that orders the orbitals at the face may have been missed. In our tests with a U on six faces whose ions have a choice of orbitals, shaking lowered two surface energies, by 12 and 23%.", "The slab is bare and stoichiometric. A learned potential (PET-OMat) chose its cut and starting positions, from which r²SCAN relaxed it, with its middle held. A reconstruction may have been missed.", "The values leave out spin–orbit coupling.", "The remaining notes are on the crystal's structure and ground state.", "The magnetic orders were compared without spin–orbit coupling, which is strong on Ir, and can change which is lowest.", "r²SCAN can choose the wrong magnetic order, or give one to a crystal that really has none."], "caution": "The crystal's structure or ground state is in some doubt; see the notes after the results.", "values": {"surface_energy_J_per_m2": 0.77, "ionisation_energy_eV": 2.04, "electron_affinity_eV": 1.87, "ionisation_energy_hse06_eV": 2.74, "electron_affinity_hse06_eV": 1.36, "gap_at_face_eV": 0.17, "tensile_surface_stress_averaged_over_directions_N_per_m": 0.7, "outer_atoms_move_out_from_slab_middle_A": {"Ba": -0.21}, "moment_within_spheres_of_topmost_atoms_μB": {"Ir": 0.45}, "their_moment_within_spheres_in_the_crystal_μB": {"Ir": 0.47}}, "structure": {"cell": {"a": 10.271, "c": 12.127}, "sites": [["Ba", "18e", 0.3638, 0, 0.25], ["Sr", "6a", 0, 0, 0.25], ["Ir", "6b", 0, 0, 0], ["O", "36f", 0.0198, 0.1721, 0.4]], "relaxed_in": "r²SCAN", "starting_structure": "a guess, made by putting other elements into another crystal's structure, and relaxing or resizing it with learned potentials", "slab": {"atoms": 66, "thickness_A": 15.4, "surface_cell": {"a": 7.15, "b": 10.03, "gamma": 91.9}}}, "ground_state": {"method": "r²SCAN", "program": "dft", "energy_above_hull_meV_per_atom": 0, "magnetic_order": "ferromagnetic", "kind_of_order_is_decided_in_this_method": false}, "notes_on_the_results": {"notes": ["The remaining notes are on the crystal's structure and ground state.", "The magnetic order is undecided, since the lowest states are too close to rank with confidence.", "A distortion to a lower symmetry strains the crystal by up to 0.7% and shifts atoms by up to 0.04 Å, which is averaged out in the structure that is given.", "Without a U, the gap in r²SCAN of a compound with moments on an open d shell can be several times too narrow."]}, "run_times": {"this_property": ["The learned potential PET-OMat, first guess at the structure, which DFT may not use (22 atoms): 8 s on 4 vCPUs (AMD EPYC).", "The learned potential PET-OMat, screening and relaxations of candidate slabs, 4 runs: from 83 s (at most 96 atoms, 1 face) to 4.5 min (at most 96 atoms, 10 faces) on 16 vCPUs (AMD EPYC), summing to 9.8 min.", "r²SCAN relaxation in a fixed cell, 11 runs (spin-polarised, cell with vacuum): from 2.6 min (44 atoms, 12 k-points, 7 steps) to 36 min (132 atoms, 8 k-points, 9 steps) on 16 vCPUs (Intel Xeon), summing to 2.6 h.", "r²SCAN single point, 24 runs (spin-polarised): from 32 s (22 atoms, 81 k-points) to 20 min (132 atoms, 8 k-points, cell with vacuum) on 16 vCPUs, summing to 2.1 h.", "r²SCAN single point, 4 runs (spin-polarised, cell with vacuum): from 16 min (110 atoms, 36 k-points) to 50 min (132 atoms, 32 k-points) on 32 vCPUs (Intel Xeon), summing to 1.9 h.", "r²SCAN single point with band energies, 5 runs (spin-polarised): from 23 s (22 atoms, 48 k-points, bands at 1 k-point) to 31 min (132 atoms, 8 k-points, bands at 17 k-points, cell with vacuum) on 16 vCPUs (Intel Xeon), summing to 65 min.", "r²SCAN single point with band energies (22 atoms, 16 k-points, bands at 1 k-point, spin-polarised): 19 s on 4 vCPUs (Intel Xeon).", "r²SCAN single point with band energies (110 atoms, 36 k-points, bands at 14 k-points, spin-polarised, cell with vacuum): 28 min on 32 vCPUs (Intel Xeon).", "HSE06 single point with band energies (22 atoms, 16 k-points, bands at 2 k-points, spin-polarised): 92 s on 16 vCPUs (AMD EPYC).", "HSE06 single point, 4 runs (spin-polarised, cell with vacuum): from 9.3 min (44 atoms, 6 k-points) to 17 min (44 atoms, 9 k-points) on 16 vCPUs (Intel Xeon), summing to 53 min.", "HSE06 single point (88 atoms, 6 k-points, spin-polarised, cell with vacuum): 17 min on 32 vCPUs (Intel Xeon).", "Together these used 192 vCPU-hours.", "These runs were for 5 cuts of its faces together."]}}